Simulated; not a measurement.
{"formula": "ScTaNi2Sn2", "space_group": "R3m", "property": "Bader charges", "method": {"name": "r²SCAN, with Bader's analysis of the density", "program": "our DFT code", "known_error": "In our tests on over 100 crystals, our DFT code's and VASP's mean charges of an element differed by 0.01 e in the median, and by about 0.3 e at most, in perchlorates, where our DFT code's match a calculation with all the electrons."}, "notes": ["Sites are numbered by element in the order of the structure's list, and are given only where an element's atoms differ by 0.05 e or more.", "A Bader charge is not an oxidation state: in a salt it's usually smaller, and in an alloy it also counts how the atoms share the space.", "Our own script averages the atoms' charges, and gives any maximum of the density on a bond between two like atoms of a non-metal or metalloid to those atoms.", "The values leave out spin–orbit coupling.", "The remaining notes are on the crystal's structure and ground state.", "In an intermetallic compound, boride, carbide or silicide of a transition metal, the gap in r²SCAN can be too wide as well as too narrow."], "structure": {"cell": {"a": 4.25, "c": 20.912}, "sites": [["Sc", "3a", 0, 0, 0], ["Ta", "3a", 0, 0, 0.4976], ["Ni", "3a", 0, 0, 0.3789], ["Ni", "3a", 0, 0, 0.8698], ["Sn", "3a", 0, 0, 0.249], ["Sn", "3a", 0, 0, 0.7489]], "relaxed_in": "r²SCAN", "starting_structure": "a calculated one, made by putting other elements into a structure from the Materials Project or the Crystallography Open Database and relaxing it with the learned potential PET-OMat"}, "values": {"mean_charges_e": {"Sc": 1.54, "Ta": 1.22, "Ni": -1.1, "Sn": -0.28}, "charges_of_unlike_sites_e": {"Sn1": -0.35, "Sn2": -0.2}, "mean_basin_volumes_Å3": {"Sc": 11.3, "Ta": 16.5, "Ni": 16.9, "Sn": 23.7}}, "ground_state": {"method": "r²SCAN", "program": "our DFT code", "energy_above_hull_meV_per_atom": 0, "magnetic_order": "none"}, "run_times": {"this_property": ["Our DFT code, r²SCAN single point with Bader charges (6 atoms, 392 k-points): 24 s on 4 vCPUs (AMD EPYC)."]}}